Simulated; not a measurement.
{"material": "amorphous Hf₅₃Sc₄₇ oxide", "family": "amorphous high-κ oxides", "design": {"base": "Hf", "second": "Sc", "second_percent": 47, "third": null, "third_percent": 0, "fourth": null, "fourth_percent": 0, "nitrogen": 0}, "nominal_atomic_percent": {"Hf": 19.17, "O": 63.83, "Sc": 17.0}, "method": "One cell of this glass, which learned potentials quenched from the melt and DFT then relaxed. One cell's values scatter about the glass's. Springs kept the hot anions from pairing. So fast a quench leaves more disorder than a real glass has, and the composition may really crystallise or unmix. VASP then calculated the cells in r²SCAN+rVV10 at one k-point, without spin. A cell counts as relaxed if no force is over 0.15 eV/Å. A learned potential proposes how the ions follow a strain or a field, and directions in which it slides are pinned. That can leave one cell's modulus a fifth too high. The moduli are Voigt's averages, an upper bound. Neighbours are counted within 1.32 times the cation's usual distance to its three nearest anions, and their means are over the cations. The mean bond length averages each kind of bond's median. The formation energy is from the elements' crystals and molecules, whose runs had their own cutoff and k-meshes, with no correction. The electrons' responses are plain r²SCAN's. The spectrum is of independent electrons on a finer mesh, with the empty bands raised by HSE06's shift. Tauc's line is fitted where α is 30,000 to 200,000 per cm, and no gap is given where it ends well below the cells' lowest transitions. The index is at 633 nm, from ε∞ in a finite field, with that spectrum's dispersion.", "check_against_measurements": {"summary": "Against measurements on dense films and bulk glasses of oxides and oxynitrides, this method's mean error, and its root-mean-square error in a change, were: density 1% low and 5% (45 cases); Young's modulus 18% low and 21% (29 cases); index 1% high and 3% (34 cases); dielectric constant κ 3% low and 37% (76 cases); Tauc gap 13% low and 23% (31 cases, and 1 with no value). Over amorphous materials of all sorts, they were 1% high and 2% for 50 bond lengths, and 1% high and 13% for 53 coordination numbers. No formation energy or thermal conductivity was compared.", "properties": {"density": {"bar": "met", "least_change_taken_as_resolved": "12%"}, "Young's modulus": {"bar": "missed, with an error in a change of 21% (23% among films), against a bar of 11% and 64% for predicting no change", "least_change_taken_as_resolved": "26%"}, "refractive index": {"bar": "missed, with an error in a change of 4.1% among films, against a bar of 3.5% and 19% for predicting no change", "least_change_taken_as_resolved": "7%"}, "dielectric constant κ": {"bar": "missed, with an error in a change of 37% (45% among films), against a bar of 15% and 90% for predicting no change", "least_change_taken_as_resolved": "57%"}, "Tauc gap": {"bar": "missed, with an error in a change of 23%, against a bar of 9% and 39% for predicting no change", "least_change_taken_as_resolved": "26%"}, "mean bond length": {"bar": "missed, with an error in a change of 2.7% among films, against a bar of 2% and 22% for predicting no change", "least_change_taken_as_resolved": "4%"}, "mean coordination number": {"bar": "missed, with an error in a change of 13% (15% among films), against a bar of 10% and 69% for predicting no change", "least_change_taken_as_resolved": "17%"}}}, "atoms_in_the_cell": {"Hf": 19, "O": 62, "Sc": 16}, "density_g_per_cm3": 6.896, "youngs_modulus_gpa": 130.937, "mean_coordination": 6.057, "mean_bond_length_angstrom": 2.092, "formation_energy_ev_per_atom": -3.754, "static_dielectric_constant": 18.142, "refractive_index": 2.052, "tauc_gap_ev": 5.575, "bulk_modulus_gpa": 110.107, "shear_modulus_gpa": 50.29, "electronic_dielectric_constant": 4.086, "hse06_gap_between_levels_at_gamma_ev": 5.611, "failures": [], "structure_from_the_learned_potential": {"cubic_cell_side_angstrom": 10.731, "positions_angstrom": {"Hf": [[5.179, 7.426, 0.513], [0.547, 2.329, 9.599], [1.559, 0.636, 4.235], [7.486, 5.086, 2.198], [10.366, 1.192, 6.654], [4.23, 9.972, 6.41], [2.795, 4.987, 0.41], [4.072, 1.751, 8.96], [5.927, 4.886, 9.135], [10.297, 4.32, 1.092], [2.207, 4.447, 3.891], [8.339, 8.081, 0.811], [6.882, 4.546, 5.269], [4.03, 6.503, 5.694], [7.969, 9.474, 6.527], [6.335, 8.382, 4.037], [5.614, 10.667, 1.455], [2.956, 8.094, 2.907], [8.326, 1.147, 10.266]], "O": [[5.97, 6.377, 5.071], [1.556, 9.474, 3.186], [4.005, 3.111, 10.623], [4.29, 9.055, 1.666], [8.596, 3.52, 5.967], [4.682, 0.186, 10.233], [7.465, 5.213, 7.8], [4.395, 5.846, 10.127], [3.1, 2.604, 7.398], [2.204, 6.348, 6.774], [0.347, 2.96, 7.639], [9.907, 2.136, 0.294], [6.908, 6.724, 10.06], [8.843, 3.604, 2.317], [10.564, 0.589, 8.719], [3.443, 0.421, 5.081], [4.274, 8.385, 4.402], [3.568, 4.423, 5.496], [5.966, 2.851, 5.873], [1.367, 3.408, 0.485], [0.281, 7.415, 4.834], [1.362, 8.011, 8.74], [6.81, 1.495, 0.79], [8.185, 8.261, 4.916], [4.27, 8.366, 9.677], [10.646, 1.844, 4.735], [1.141, 9.496, 0.165], [9.521, 8.622, 2.328], [4.379, 1.348, 2.129], [9.593, 8.727, 7.496], [8.431, 5.434, 4.153], [7.523, 0.09, 8.724], [0.807, 4.361, 5.404], [3.114, 10.508, 8.067], [2.099, 5.136, 9.087], [2.239, 1.27, 10.097], [1.0, 5.93, 0.672], [2.55, 2.443, 4.081], [6.19, 4.032, 3.382], [6.588, 9.132, 0.225], [3.997, 8.09, 6.978], [8.487, 2.497, 8.669], [6.684, 7.172, 2.161], [9.202, 10.078, 0.2], [6.456, 4.438, 0.586], [9.082, 6.127, 1.46], [10.088, 6.103, 7.666], [0.474, 4.481, 2.894], [6.712, 9.911, 2.893], [3.367, 3.999, 2.144], [5.327, 0.616, 7.508], [6.901, 8.374, 7.827], [4.739, 5.621, 7.618], [0.818, 10.539, 5.977], [2.806, 6.387, 4.005], [3.471, 6.716, 1.464], [6.129, 9.688, 5.623], [5.775, 2.925, 8.701], [8.48, 0.66, 6.304], [1.063, 1.034, 2.253], [9.505, 7.623, 9.959], [10.102, 4.448, 9.754]], "Sc": [[9.289, 4.181, 7.807], [10.507, 9.365, 9.328], [5.308, 3.091, 1.565], [0.502, 7.54, 6.721], [0.117, 10.076, 1.679], [2.579, 2.043, 1.405], [3.32, 6.86, 8.514], [8.229, 7.033, 8.432], [1.973, 4.33, 7.056], [9.53, 7.191, 3.762], [2.836, 9.849, 9.864], [4.026, 2.416, 5.6], [5.927, 9.681, 9.068], [7.023, 1.849, 7.369], [9.902, 3.706, 4.311], [0.394, 6.259, 9.543]]}}, "structure_relaxed_by_dft": {"cubic_cell_side_angstrom": 10.711, "positions_angstrom": {"Hf": [[5.179, 7.391, 0.505], [0.551, 2.344, 9.594], [1.553, 0.628, 4.233], [7.451, 5.077, 2.225], [10.362, 1.174, 6.66], [4.224, 9.959, 6.396], [2.798, 4.972, 0.403], [4.065, 1.744, 8.946], [5.92, 4.88, 9.098], [10.257, 4.303, 1.101], [2.188, 4.449, 3.874], [8.322, 8.061, 0.819], [6.874, 4.554, 5.311], [4.017, 6.502, 5.665], [7.96, 9.45, 6.497], [6.321, 8.36, 4.03], [5.609, 10.64, 1.437], [2.947, 8.08, 2.883], [8.318, 1.154, 10.236]], "O": [[5.961, 6.384, 5.05], [1.553, 9.466, 3.183], [3.981, 3.112, 10.605], [4.278, 9.033, 1.642], [8.578, 3.493, 5.958], [4.677, 0.179, 10.207], [7.439, 5.2, 7.714], [4.387, 5.827, 10.084], [3.113, 2.603, 7.374], [2.204, 6.344, 6.755], [0.36, 2.945, 7.622], [9.884, 2.146, 0.31], [6.897, 6.689, 10.012], [8.808, 3.584, 2.332], [10.508, 0.605, 8.737], [3.434, 0.43, 5.07], [4.258, 8.377, 4.381], [3.554, 4.425, 5.471], [5.951, 2.858, 5.891], [1.361, 3.408, 0.502], [0.295, 7.423, 4.836], [1.374, 8.005, 8.734], [6.799, 1.488, 0.779], [8.178, 8.239, 4.889], [4.266, 8.343, 9.653], [10.633, 1.827, 4.747], [1.128, 9.489, 0.176], [9.524, 8.576, 2.324], [4.366, 1.334, 2.12], [9.576, 8.711, 7.488], [8.411, 5.42, 4.168], [7.518, 0.083, 8.708], [0.793, 4.353, 5.396], [3.108, 10.5, 8.05], [2.087, 5.121, 9.062], [2.234, 1.266, 10.084], [1.003, 5.928, 0.677], [2.526, 2.442, 4.059], [6.16, 4.025, 3.402], [6.571, 9.094, 0.212], [3.997, 8.08, 6.962], [8.468, 2.513, 8.661], [6.673, 7.149, 2.156], [9.171, 10.054, 0.21], [6.422, 4.45, 0.6], [9.048, 6.094, 1.434], [10.077, 6.094, 7.651], [0.443, 4.516, 2.898], [6.723, 9.87, 2.859], [3.362, 3.994, 2.148], [5.326, 0.603, 7.504], [6.889, 8.35, 7.799], [4.729, 5.6, 7.579], [0.83, 10.489, 5.988], [2.788, 6.386, 3.981], [3.487, 6.683, 1.46], [6.124, 9.675, 5.604], [5.776, 2.91, 8.709], [8.479, 0.656, 6.3], [1.044, 1.045, 2.253], [9.48, 7.609, 9.938], [10.095, 4.43, 9.727]], "Sc": [[9.292, 4.175, 7.779], [10.472, 9.351, 9.325], [5.295, 3.083, 1.57], [0.516, 7.553, 6.72], [0.092, 10.073, 1.684], [2.566, 2.036, 1.414], [3.32, 6.853, 8.489], [8.213, 7.015, 8.399], [1.973, 4.322, 7.039], [9.539, 7.149, 3.754], [2.823, 9.821, 9.844], [4.022, 2.425, 5.561], [5.915, 9.652, 9.04], [7.017, 1.842, 7.354], [9.869, 3.678, 4.303], [0.388, 6.251, 9.54]]}}, "run_times": ["melt and quench on the learned potential PET-MAD-S 1.6 (with VASP's single points, to correct its pressure), 6 runs (97 to 102 atoms): 6,045 to 9,091 s each on 4 vCPUs (AMD EPYC, Intel Xeon).", "r²SCAN+rVV10 relaxation in VASP, 6 runs (97 to 102 atoms): 336 to 1,032 s each on 16 vCPUs (AMD EPYC, Intel Xeon).", "r²SCAN response to a field in VASP, 4 runs (97 to 102 atoms): 1,731 to 1,944 s each on 16 vCPUs (AMD EPYC).", "r²SCAN+rVV10 force constants in VASP, 4 runs (97 to 102 atoms): 698 to 945 s each on 16 vCPUs (AMD EPYC, Intel Xeon).", "r²SCAN+rVV10 elastic constants in VASP, 6 runs (97 to 102 atoms): 1,049 to 1,805 s each on 16 vCPUs (AMD EPYC, Intel Xeon).", "HSE06 levels in VASP, 4 runs (97 to 102 atoms): 169 to 380 s each on 16 vCPUs (AMD EPYC, Intel Xeon).", "r²SCAN optical spectrum in VASP, 4 runs (97 to 102 atoms): 543 to 1,012 s each on 16 vCPUs (AMD EPYC, Intel Xeon)."]}